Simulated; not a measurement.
{"formula": "SrCaCd2F8", "space_group": "I-4m2", "property": "effective masses", "method": {"name": "r²SCAN without spin–orbit coupling or phonons, as the bare bands' conductivity masses, averaged over each edge's carriers at 300 K", "program": "The DFT code and BoltzTraP2 26.3.1", "known_error": "We have no test on bands as narrow as its holes', whose masses depend strongly on the functional, and whose real carriers often hop as small polarons, while in our tests the electrons' masses of 12 semiconductors were 8% off HSE06's."}, "notes": ["A carrier's mass is the harmonic mean over directions.", "The distance to the next band is the least at one k-point, among the states within 0.1 eV of the edge.", "Coordinates of k are in the reciprocal axes of the conventional cell.", "The remaining notes are on the crystal's structure and ground state.", "The gap of a halide in r²SCAN is typically 25 to 35% too narrow, by our tests."], "values": {"electron_mass_mₑ": 0.54, "electron_density_of_states_mass_mₑ": 0.53, "effective_density_of_conduction_states_at_300_K_per_cm3": 9.8e+18, "conduction_bottom_at": "Γ", "distance_to_the_next_conduction_band_eV": 3.23, "hole_mass_mₑ": 4.0, "hole_masses_by_direction_mₑ": {"in the ab plane": 3.3, "along c": 6.8}, "hole_density_of_states_mass_mₑ": 12, "effective_density_of_valence_states_at_300_K_per_cm3": 1e+21, "valence_top_at": "near k = (0.35, 0, 1)", "distance_to_the_next_valence_band_eV": 0.0}, "structure": {"cell": {"a": 5.506, "c": 10.994}, "sites": [["Sr", "2a", 0, 0, 0], ["Ca", "2c", 0, 0.5, 0.25], ["Cd", "2b", 0, 0, 0.5], ["Cd", "2d", 0, 0.5, 0.75], ["F", "16j", 0.2428, 0.2416, 0.3717]], "relaxed_in": "r²SCAN", "starting_structure": "a calculated one from the Alexandria database"}, "ground_state": {"method": "r²SCAN", "program": "dft", "energy_above_hull_meV_per_atom": 17, "magnetic_order": "none"}, "notes_on_the_results": {"notes": ["The valence band comes within 0.02 eV of its top at Γ too."]}, "run_times": {"this_property": ["r²SCAN single point with band energies, 3 runs (12 atoms, 75 k-points): from 16 s (bands at 1 k-point) to 23 s (bands at 79 k-points) on 4 vCPUs (Intel Xeon), summing to 59 s.", "r²SCAN single point with band energies, 3 runs (12 atoms, 75 k-points): from 18 s (bands at 210 k-points) to 28 s (bands at 320 k-points) on 16 vCPUs (Intel Xeon), summing to 69 s.", "BoltzTraP2, band interpolation and Boltzmann transport (12 atoms, 9 bands, 299 irreducible k-points): 7 s on 4 vCPUs (AMD EPYC).", "Together these used 23 vCPU-minutes."]}}